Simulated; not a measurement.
{"subject": "Diffusion of one Rh adatom at an A step (with a square microfacet), with Mn in every second site of its edge, of Rh(111)", "series": ["Rh adatoms at an A step (with a square microfacet) of Rh(111), with a solute in its edge, in which the solute changes"], "substrate": "The cell has Mn₂Rh₇₈ and one adatom, in 10.69 × 11.02 Å at 90°, and is 24.1 Å high. It was cut from the fcc crystal (a = 3.780 Å in PBEsol), with close-packed rows along x, and its lowest 40 atoms are held. The slab is the vicinal (3 2 2) face, whose straight steps have no kinks and lie only four or five rows apart. The added element's arrangement is a chosen model, and wasn't compared with others, such as mixed, clustered or misfitted ones. In PBEsol the slab's moments of over 0.3 μB are all parallel. The clean slab was relaxed in each semilocal method, also from one random shake, which found nothing lower by over 0.02 eV. No other reconstruction was tried, whatever the real face does.", "method": {"PBEsol": "Plane-wave PAW in the DFT code, with a cutoff of 420 eV (the middle of a smooth one), 3 × 3 k-points centred on Γ, Gaussian smearing of 0.15 eV extrapolated to zero, and a dipole correction. Spin is collinear, with a free moment. Each site and saddle is converged to 0.03 eV/Å on DFT's own forces, and each saddle's DFT curvature along its path is negative or nearly zero, unless a doubt says otherwise. Forces had an SCF tolerance of 1e-6 eV an atom, which is looser than the default. Each energy had the default, and the program's search for lower electronic states. In a magnetic slab that search keeps the order of the slab's moments.", "r²SCAN+rVV10": "Converged in the same way at its own lattice constant (+0.2%), with a cutoff of 510 eV. PBEsol's points didn't give its barriers, so it had a search of its own, from those paths.", "RPBE": "Converged in the same way at its own lattice constant (+1.9%), with a cutoff of 420 eV. Its points began at PBEsol's, and it had no search of its own for other sites or paths.", "search": "The learned potential PET-OMat-S v1.0.0, corrected to this case's 82 PBEsol points, proposed the structures. From 22 unlike places it found 7 sites and traced 6 paths between sites, and 6 exchanges with one surface atom, of which DFT followed the lowest if it came within about 0.6 eV of the hops. Every energy here is DFT's, but which sites a saddle joins, and the stability of each point in other directions, rest on that corrected potential.", "left_out": "The energies have no zero-point or thermal part, and no spin–orbit coupling. The cell is neutral, and the surface has no defects but those named."}, "known_errors": ["Against 5 measured barriers along steps, r²SCAN+rVV10's median error is 35% (0.27 eV), and against 10 measured Ehrlich–Schwoebel barriers it is 0.15 eV (120% of their mean size), with 0.68 eV the worst. PBEsol's are 39% and 136%, and RPBE's 30% and 98%. Always guessing the median measured value would err by 18% and 0.05 eV (44%), so both miss our marks. It was noticed afterwards that one measured descent probably counts from a trap at the step's brink. Counted so, r²SCAN+rVV10's median error falls to 0.10 eV (85%), which still misses. Real steps have kinks, at which descent can be easier. On flat faces, mostly of metals, r²SCAN+rVV10's barriers have a median error of 26% against 87 measurements, which misses our mark of 20%.", "Against 26 measured adsorption energies of metal atoms, nearly all on metals, r²SCAN+rVV10's median error is 26% (0.53 eV; always guessing the measured median gives 15%), and it binds too strongly in 21. That misses our mark of 10%.", "A harder search from other starts, begun on another potential, was made for 7 random cases of this sort (1 slower one had not ended, and may do worse). It changed none of 27 barriers by over 0.03 eV, and 1 more had a value in only one of the searches. Rearranged structures are only met by chance, and it met one over 0.1 eV below the usual search's lowest in none of those cases.", "In 4 random cases at steps, one more layer with a finer k-mesh and more vacuum changed barriers by a mean of 0.02 eV (4% of their mean size) and at most 0.05 eV, and adsorption energies by a mean of 0.01 eV (1% or less of their mean size) and at most 0.01 eV. It changed one case's Ehrlich–Schwoebel barriers by more, from +0.09 to -0.06 eV by a hop, and from -0.07 to -0.16 by exchange. Wider terraces weren't tried. "], "meanings": "An adsorption energy is from the clean slab and the free atom, and is negative where the atom binds. The terrace's hop runs along the step, between the first and second rows behind the edge's own. A barrier for descending counts from the lowest site at the brink, or from the terrace's if the brink has none. An Ehrlich–Schwoebel barrier is the descent's saddle less that of the terrace's hop. In an exchange the adatom takes the place of an atom of the edge, and pushes it out to the step's foot. Exchange on the terrace and along the foot isn't covered, though on some (100) faces it is the terrace's easier move.", "doubts": ["Some of these results are doubtful; see the notes after them."], "energies_eV": {"barrier for hopping on the terrace": {"PBEsol": 0.183, "RPBE": 0.157}, "barrier for hopping along the step's foot": {"PBEsol": 0.874, "r²SCAN+rVV10": 0.825, "RPBE": 0.747}, "barrier for descending by a hop": {"r²SCAN+rVV10": 0.922}, "Ehrlich–Schwoebel barrier, by a hop": {"PBEsol": 0.494, "r²SCAN+rVV10": 0.746}, "barrier for descending by exchange": {"r²SCAN+rVV10": 0.094}, "Ehrlich–Schwoebel barrier, by exchange": {"PBEsol": -0.23, "r²SCAN+rVV10": -0.082}, "energy at the step's foot, from the terrace": {"PBEsol": -1.268, "r²SCAN+rVV10": -1.142, "RPBE": -1.03}, "adsorption energy at the step's foot": {"PBEsol": -6.273, "r²SCAN+rVV10": -5.395, "RPBE": -4.722}, "adsorption energy in the rearranged structure": {"PBEsol": -6.617}}, "not_found": ["PBEsol has no barrier for descending by a hop, as it didn't converge on the starting site.", "PBEsol has no barrier for descending by exchange, as it didn't converge on the starting site."], "agreement_between_methods": ["The barrier for hopping along the step's foot spans 0.127 eV among these 3 methods, or 16% of their mean size.", "The adsorption energy at the step's foot spans 1.551 eV among these 3 methods, or 28% of their mean size.", "They agree on the sign of each energy that more than one of them gives."], "rates_per_second": {"about": "At 25, 100, 250 and 400 °C, for crossing one copy of that saddle from the site that its barrier counts from, by transition-state theory with no tunnelling or recrossing. Every method takes PBEsol's prefactors, which treat the adatom alone, on a held slab, as a quantum harmonic oscillator. The prefactors haven't been checked against measurements, and an error of 0.1 eV in a barrier changes a rate 49-fold at 25 °C and 5.6-fold at 400 °C.", "hopping on the terrace": {"prefactor": "2.1e12, 2.1e12, 2.1e12, 2.1e12 (from vibrations of 2.7, 2.9 and 5.8 THz at the site, and 3.6 and 5.9 THz across the saddle)", "note": "The barrier is under 3 kT from 400 °C in RPBE. The motion is then no longer by separate hops, and the rate is only a scale.", "PBEsol": "1.7e9, 7.2e9, 3.7e10, 9.1e10", "r²SCAN+rVV10": "4.6e8, 2.5e9, 1.7e10, 5.1e10", "RPBE": "4.8e9, 1.6e10, 6.6e10, 1.4e11", "fastest_over_slowest": "10, 6.5, 3.8, 2.8"}, "hopping along the step's foot": {"prefactor": "6.2e12, 6.1e12, 6.1e12, 6.1e12 (from vibrations of 3.2, 3.9 and 5.5 THz at the site, and 2.0 and 5.6 THz across the saddle)", "PBEsol": "1.0e-2, 9.7e0, 2.3e4, 1.7e6", "r²SCAN+rVV10": "7.0e-2, 4.4e1, 6.9e4, 4.1e6", "RPBE": "1.5e0, 5.0e2, 3.9e5, 1.6e7", "fastest_over_slowest": "1.4e2, 52, 17, 8.9"}, "descending by a hop": {"prefactor": "2.1e12, 2.1e12, 2.1e12, 2.1e12 (assumed to be that for hopping on the terrace, so these rates may be tenfold off or more)", "r²SCAN+rVV10": "5.6e-4, 7.6e-1, 2.8e3, 2.7e5"}, "descending by exchange": {"prefactor": "2.1e12, 2.1e12, 2.1e12, 2.1e12 (assumed to be that for hopping on the terrace, so these rates may be tenfold off or more)", "note": "The barrier is under 3 kT from 100 °C in r²SCAN+rVV10. The motion is then no longer by separate hops, and the rate is only a scale.", "r²SCAN+rVV10": "5.5e10, 1.2e11, 2.7e11, 4.2e11"}}, "sites_and_saddles_in_PBEsol": {"terrace site": {"nearest_neighbours_A": "1 Rh at 2.44, 2 Rh at 2.45", "distance_beyond_the_edge's_row_A": -2.98, "height_over_the_edge's_row_A": 1.88, "most_displaced_atom_of_the_slab": "Rh, by 0.11 Å", "adatom's_Bader_charge_e": -0.01, "adatom's_Hirshfeld_moment_muB_along_the_top_layer's": 0.0, "change_in_the_work_function_eV": -0.32, "atoms_around_the_adatom_A": "Rh 0.00 0.00 0.00; Rh 0.00 1.28 -2.08; Rh -1.42 -1.12 -1.64; Rh 1.42 -1.12 -1.64; Rh 0.00 -3.28 -1.23; Rh -2.68 1.18 -2.09; Rh 2.68 1.18 -2.09; Rh 0.00 -0.75 -3.92"}, "saddle on the terrace": {"energy_over_the_terrace_site_eV": 0.183, "nearest_neighbours_A": "2 Rh at 2.38", "distance_beyond_the_edge's_row_A": -3.42, "height_over_the_edge's_row_A": 1.94, "most_displaced_atom_of_the_slab": "Rh, by 0.14 Å", "adatom's_Bader_charge_e": -0.01, "adatom's_Hirshfeld_moment_muB_along_the_top_layer's": 0.04, "change_in_the_work_function_eV": -0.31, "adatom's_rough_share_of_the_motion_along_the_path": 0.95, "atoms_around_the_adatom_A": "Rh 0.00 0.00 0.00; Rh -0.76 0.83 -2.10; Rh 0.70 -1.61 -1.61; Rh 1.91 0.74 -2.00; Rh -2.01 -1.47 -1.58; Rh 3.32 -1.52 -1.63; Rh 0.63 3.03 -2.53; Mn -0.73 -3.74 -1.25; Rh -3.41 0.77 -2.08; Rh -0.72 -1.21 -3.89"}, "saddle of the descent by a hop, whose barrier isn't given": {"energy_over_the_terrace_site_eV": 0.677, "nearest_neighbours_A": "1 Mn at 2.15, 1 Rh at 2.37", "distance_beyond_the_edge's_row_A": 0.77, "height_over_the_edge's_row_A": 1.47, "most_displaced_atom_of_the_slab": "Mn, by 0.18 Å", "adatom's_Bader_charge_e": -0.15, "adatom's_Hirshfeld_moment_muB_along_the_top_layer's": 0.18, "change_in_the_work_function_eV": -0.17, "adatom's_rough_share_of_the_motion_along_the_path": 0.92, "atoms_around_the_adatom_A": "Rh 0.00 0.00 0.00; Mn 1.25 0.53 -1.67; Rh -1.72 0.47 -1.57; Rh -0.25 2.63 -1.97; Rh 1.09 -1.53 -3.23; Rh -0.25 0.70 -3.77; Rh -1.60 -1.55 -3.26; Rh 3.74 0.46 -1.60; Rh 2.43 2.69 -2.02"}, "saddle of the descent by exchange, whose barrier isn't given": {"energy_over_the_terrace_site_eV": -0.047, "nearest_neighbours_A": "1 Mn at 2.24, 1 Rh at 2.49, 1 Rh at 2.58, 1 Rh at 2.67", "distance_beyond_the_edge's_row_A": -0.54, "height_over_the_edge's_row_A": 1.24, "most_displaced_atom_of_the_slab": "Mn, by 1.22 Å, with its neighbours 1 Rh at 2.24, 1 Rh at 2.28, 1 Rh at 2.38, 1 Rh at 2.64 Å", "adatom's_Bader_charge_e": -0.22, "adatom's_Hirshfeld_moment_muB_along_the_top_layer's": -0.13, "change_in_the_work_function_eV": -0.07, "adatom's_rough_share_of_the_motion_along_the_path": 0.37, "atoms_around_the_adatom_A": "Rh 0.00 0.00 0.00; Mn 0.85 -1.78 -1.05; Rh -1.18 1.54 -1.56; Rh 1.51 1.46 -1.49; Rh -2.34 -0.72 -1.07; Rh 2.96 -0.69 -1.05; Rh -1.16 -0.53 -3.31; Rh 1.50 -0.52 -3.27; Rh 0.10 -2.87 -2.91; Rh 0.18 1.75 -3.78"}, "site at the step's foot": {"energy_over_the_terrace_site_eV": -1.268, "nearest_neighbours_A": "2 Rh at 2.51, 1 Rh at 2.53, 1 Mn at 2.55, 1 Rh at 2.69", "distance_beyond_the_edge's_row_A": 2.2, "height_over_the_edge's_row_A": -0.02, "most_displaced_atom_of_the_slab": "Mn, by 0.06 Å", "adatom's_Bader_charge_e": -0.13, "adatom's_Hirshfeld_moment_muB_along_the_top_layer's": 0.09, "change_in_the_work_function_eV": -0.07, "atoms_around_the_adatom_A": "Rh 0.00 0.00 0.00; Rh 1.36 0.15 -2.11; Rh -1.37 0.14 -2.10; Rh -1.31 2.13 -0.40; Mn 1.35 2.13 -0.40; Rh 0.00 -2.10 -1.68; Rh 0.00 2.42 -2.62; Rh 2.68 -2.12 -1.72; Rh -2.68 -2.12 -1.72"}, "saddle along the step's foot": {"energy_over_the_terrace_site_eV": -0.394, "nearest_neighbours_A": "1 Rh at 2.39, 1 Mn at 2.55, 2 Rh at 2.67", "distance_beyond_the_edge's_row_A": 2.71, "height_over_the_edge's_row_A": -0.1, "most_displaced_atom_of_the_slab": "Rh, by 0.19 Å", "adatom's_Bader_charge_e": -0.12, "adatom's_Hirshfeld_moment_muB_along_the_top_layer's": -0.03, "change_in_the_work_function_eV": -0.09, "adatom's_rough_share_of_the_motion_along_the_path": 0.95, "atoms_around_the_adatom_A": "Rh 0.00 0.00 0.00; Rh -0.01 0.69 -2.29; Mn -0.01 2.52 -0.42; Rh 1.32 -1.59 -1.69; Rh -1.34 -1.59 -1.68; Rh 2.67 0.66 -2.10; Rh -2.68 0.66 -2.10; Rh 2.64 2.66 -0.42; Rh -2.66 2.66 -0.42; Rh -0.01 -3.90 -1.27; Rh 1.33 2.93 -2.63; Rh -1.35 2.93 -2.63"}, "rearranged structure": {"energy_over_the_terrace_site_eV": -1.612, "nearest_neighbours_A": "1 Rh at 2.60, 1 Rh at 2.61, 1 Mn at 2.62, 2 Rh at 2.63, 1 Rh at 2.64, 2 Rh at 2.65", "distance_beyond_the_edge's_row_A": -0.0, "height_over_the_edge's_row_A": 0.0, "most_displaced_atom_of_the_slab": "Mn, by 2.63 Å, with its neighbours 1 Rh at 2.48, 1 Rh at 2.49, 1 Rh at 2.61, 1 Rh at 2.62, 1 Rh at 2.63 Å", "adatom's_Bader_charge_e": -0.17, "adatom's_Hirshfeld_moment_muB_along_the_top_layer's": 0.03, "change_in_the_work_function_eV": -0.1, "atoms_around_the_adatom_A": "Rh 0.00 0.00 0.00; Rh -1.35 0.25 -2.21; Rh 1.35 0.25 -2.22; Mn -1.33 -2.22 0.38; Rh -1.34 2.22 -0.41; Rh 0.03 -2.02 -1.69; Rh 1.35 2.23 -0.42; Rh -2.65 0.00 0.00; Rh 2.65 0.01 -0.01; Rh 0.00 2.54 -2.67; Rh 2.68 -2.03 -1.68; Rh -2.71 -2.02 -1.68"}}, "clean_surface": {"work_function_eV": {"PBEsol": 4.93, "r²SCAN+rVV10": 4.82, "RPBE": 4.6}, "largest_Hirshfeld_moment_of_an_atom_muB": {"PBEsol": 3.74, "r²SCAN+rVV10": 4.26, "RPBE": 4.0}}, "free_atom": {"moment_muB": {"PBEsol": 3.0, "r²SCAN+rVV10": 3.0, "RPBE": 3.0}}, "notes_on_the_results": {"doubts": ["The search met a structure in which the atom has gone beneath the surface, or displaced or reacted with its atoms, and which is 0.34 eV lower in PBEsol and 0.40 eV lower in r²SCAN+rVV10. So any barriers are those of a metastable adatom, and the barrier to that structure, which isn't given in PBEsol, may be lower."]}, "run_times": ["r²SCAN+rVV10 relaxation of a bulk metal in the DFT code (1 atoms): 9 s on 8 vCPUs (AMD EPYC).", "r²SCAN+rVV10 relaxation of a clean slab (80 atoms): 1,189 s on 16 vCPUs (AMD EPYC).", "PBEsol relaxation of a bulk metal in the DFT code (1 atoms): 8 s on 8 vCPUs (AMD EPYC).", "PBEsol relaxation of a clean slab, 2 runs (80 atoms): 120 to 417 s each on 16 vCPUs (AMD EPYC).", "search for sites and paths on the learned potential PET-OMat-S v1.0.0 (81 atoms): 421 s on 8 vCPUs (AMD EPYC).", "PBEsol single points that steer the search in the DFT code, 14 runs (81 atoms): 130 to 1,329 s each on 16 vCPUs (AMD EPYC, Intel Xeon).", "search for sites and paths on the learned potential PET-OMat-S v1.0.0, corrected to the DFT points so far, 13 runs (81 atoms): 228 to 785 s each on 8 vCPUs (AMD EPYC, Intel Xeon).", "PBEsol points that settle a minimum, and its search for lower states, in the DFT code, 8 runs (81 atoms): 484 to 3,201 s each on 16 vCPUs (AMD EPYC, Intel Xeon).", "PBEsol points that settle a saddle, and its search for lower states, in the DFT code, 6 runs (81 atoms): 653 to 2,457 s each on 16 vCPUs (AMD EPYC, Intel Xeon).", "PBEsol single point of a clean slab, with the search for lower states, in the DFT code (80 atoms): 667 s on 16 vCPUs (AMD EPYC).", "PBEsol states of a free atom in the DFT code (1 atoms): 15 s on 8 vCPUs (AMD EPYC).", "PBEsol single points for the adatom's vibrations in the DFT code, 4 runs (81 atoms): 381 to 531 s each on 16 vCPUs (AMD EPYC).", "r²SCAN+rVV10 single point of a clean slab, with the search for lower states, in the DFT code (80 atoms): 693 s on 16 vCPUs (AMD EPYC).", "r²SCAN+rVV10 states of a free atom in the DFT code (1 atoms): 51 s on 8 vCPUs (AMD EPYC).", "r²SCAN+rVV10 points that settle a minimum, and its search for lower states, in the DFT code, 11 runs (81 atoms): 1,349 to 5,518 s each on 16 vCPUs (AMD EPYC, AMD EPYC 9755, Intel Xeon).", "r²SCAN+rVV10 points that settle a saddle, and its search for lower states, in the DFT code, 11 runs (81 atoms): 1,089 to 6,024 s each on 16 vCPUs (AMD EPYC, AMD EPYC 9755, Intel Xeon).", "r²SCAN+rVV10 single points that steer the search in the DFT code, 9 runs (81 atoms): 672 to 3,099 s each on 16 vCPUs (AMD EPYC, Intel Xeon, Intel Xeon 6975P-C, Intel Xeon Platinum 8259CL).", "RPBE relaxation of a bulk metal in the DFT code (1 atoms): 8 s on 8 vCPUs (AMD EPYC).", "RPBE relaxation of a clean slab, 2 runs (80 atoms): 125 to 508 s each on 16 vCPUs (AMD EPYC).", "RPBE single point of a clean slab, with the search for lower states, in the DFT code (80 atoms): 958 s on 16 vCPUs (Intel Xeon).", "RPBE states of a free atom in the DFT code (1 atoms): 13 s on 8 vCPUs (AMD EPYC).", "RPBE points that settle a minimum, and its search for lower states, in the DFT code, 2 runs (81 atoms): 659 to 1,762 s each on 16 vCPUs (AMD EPYC).", "RPBE points that settle a saddle, and its search for lower states, in the DFT code, 4 runs (81 atoms): 661 to 2,251 s each on 16 vCPUs (AMD EPYC)."]}